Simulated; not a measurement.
{"formula": "Zr2Ni2AlBi", "space_group": "I-42d", "property": "second-order optical susceptibility", "method": {"name": "r²SCAN perturbation theory to third order, for the electrons at low frequency with the ions held", "program": "The DFT code, with our own scripts for the figures over directions", "known_error": "The error of these figures isn't known, since our tests against measurement counted no such run."}, "notes": ["The response has local fields but no excitons, and keeps r²SCAN's own gap, which is about 0.7 eV on its k-mesh, though a mesh can miss the band edges.", "A direction in square brackets is a lattice vector's.", "If spin–orbit coupling, which this response leaves out, makes the real gap narrower than r²SCAN's is without it, the electrons' response is probably larger, and if it closes or inverts the gap these values don't hold.", "The remaining notes are on the crystal's structure and ground state.", "In an intermetallic compound, boride, carbide or silicide of a transition metal, the gap in r²SCAN can be too wide as well as too narrow."], "caution": "Some of these results are doubtful; see the notes after them.", "values": {"powder_d_pm_per_V": null, "largest_d_with_pump_and_harmonic_polarised_alike_pm_per_V": null}, "structure": {"cell": {"a": 6.09, "c": 12.172}, "sites": [["Zr", "8c", 0, 0, 0.2425], ["Ni", "8d", 0.2361, 0.25, 0.125], ["Al", "4a", 0, 0, 0], ["Bi", "4b", 0, 0, 0.5]], "relaxed_in": "r²SCAN", "starting_structure": "a calculated one from the Open Quantum Materials Database"}, "ground_state": {"method": "r²SCAN", "program": "dft", "energy_above_hull_meV_per_atom": 0, "magnetic_order": "none"}, "notes_on_the_results": {"notes": ["This run failed a check, so its figures are only in these notes, as calculated, and aren't given as values. In r²SCAN the least direct gap is only 0.69 eV, under our limit of 0.7 eV, below which a response of third order depends strongly on the gap, and may not be converged.", "d = χ⁽²⁾/2 in pm/V, with x, y and z along a, b and c: d₁₄ = +325, and symmetry gives the rest.", "Kurtz and Perry's root mean square over orientations, as for a powder, is 275 pm/V. With the pump and its harmonic polarised alike, d reaches 376 pm/V, along [221].", "The electrons' refractive index at low frequency is 4.541 for light polarised across c and 4.567 along it. Miller's ratio, the powder's d over the cube of the mean susceptibility of 19.7, is 0.036 pm/V. The run bounds its own numerical error at 0.05 pm/V in an entry of d."]}, "run_times": {"this_property": ["r²SCAN DFPT Raman tensors and χ⁽²⁾ with their ground state (12 atoms, 4×4×4 k-mesh, 7×7×7 k-mesh for the density and further k-points of its own for the field's response): 8.7 min on 16 vCPUs (AMD EPYC)."]}}